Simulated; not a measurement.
{"material": "LaSe on ZnO(0001)", "family": "contacts to zinc oxide and gallium oxide", "design": {"semiconductor": "ZnO", "face": "(0001)", "contact": "LaSe"}, "name": "LaSe on ZnO(0001)", "semiconductor": "ZnO", "semiconductor_face": "(0001)", "contact": "LaSe", "contact_structure": "relaxed from COD 1539378", "contact_space_group": "Fm-3m", "spin": "none, so any magnetic order is left out", "terminating_element": null, "segregated_element": null, "method": "Periodic cells of alternating semiconductor and contact, each with two interfaces and its own orientation of the contact, which takes the strain. The learned potential PET-MAD chose each cell's endings and arrangement. Our DFT code then relaxed all but the semiconductor's middle in r²SCAN (PAW, 480 eV). A barrier joins r²SCAN's Fermi level to the bulk's HSE06 band edges through the electrostatic potential in that middle, with spin–orbit coupling in the valence edge. It is the named face's, and the interface energy is the mean of that face's and the opposite one's. The interface energy is against the bulk semiconductor and the strained contact, whose strain energy is the learned potential's, at the chemical potentials given, which are in the middle of any range that is left free, and against the pure element for any added atoms. That with no reservoir has each cell at the potentials that favour it least, of those that the two crystals allow. A relaxation has settled once its forces are under 0.12 eV/Å and the next step promises under 0.03 eV, or once they are under 0.35 eV/Å and two steps have gained under 0.03 eV.", "check_against_measurements": {"summary": "This method failed its comparison with measurements on such contacts. Against published electron barriers of 28 contacts on ZnO and β-Ga₂O₃, it was 0.57 eV off (root mean square), and 0.28 eV too low on average. The difference between two contacts was 0.75 eV off, which is worse than the 0.25 eV of predicting none, as it makes barriers vary with the metal far more than measured ones do. Compounds and interface energies are unchecked. That comparison came before the search was made to favour stoichiometric faces, and a rerun of most of its cases was still worse than predicting none. The calculated gaps of ZnO and β-Ga₂O₃ are only 2.50 and 4.19 eV, against a measured 3.35 (as quoted in Allen's thesis, University of Canterbury, 2008) and 4.88 (as quoted by Mock et al., Physical Review B 96, 245205, 2017), so hole barriers are probably too low. So these values are this method's, and aren't known to be a real contact's.", "properties": {}}, "notes": ["on this polar face the barrier is rough, as the potential's slope in the semiconductor's middle is followed in a straight line to the face", "every interface is clean and at 0 K; the search lets the outer 3 to 4 Å of each crystal mix, which for a reactive metal can take up most or all of the contact, as that may be only 11 Å thick", "the search is short and can miss the lowest arrangement, and the barriers have no image lowering or band bending", "the k-mesh is shifted to leave out the zone's centre, so states at a band's very edge aren't sampled; a negative barrier means that the Fermi level lies in the band, and its size is rough", "VASP supplied the band edges' small steps from the k-mesh to the true extrema, and the spin–orbit shift", "in choosing the cells, any more or less O than a stoichiometric face has was priced at whichever end of the semiconductor's range of chemical potentials favours it least", "the search could add or remove outer atoms, so the element that meets the contact needn't be the one that usually ends this face"], "caution": "Some of these results are doubtful; see the notes after them.", "electron_barrier_eV": -0.91, "hole_barrier_eV": 3.41, "hse06_band_gap_eV": 2.5, "interface_energy_J_per_m2": -2.04, "interface_energy_with_no_reservoir_J_per_m2": 0.62, "values_are": "means over the cells", "cells_without_a_result": 0, "barrier_standard_error_eV": 0.27, "barrier_standard_error_is": "from the 0.27 eV by which such a contact's cells usually scatter", "chemical_potentials_against_the_elements_eV": {"Zn": -1.64, "O": -1.64, "La": -2.26, "Se": -2.26}, "cells": [{"contact_face": "(111)", "contact_strains_percent": [-0.8, -0.8], "area_angstrom2": 63.6, "formula": "La21O62Se16Zn56", "electron_barrier_eV": -0.91, "hole_barrier_eV": 3.41, "interface_energy_J_per_m2": -2.04, "rough_electron_barrier_at_the_opposite_face_eV": 0.49, "depth_of_the_deepest_atom_whose_bonding_differs_from_the_bulks_angstrom": 5.2, "k_mesh": [4, 4, 1], "largest_force_eV_per_angstrom": 0.071, "relaxation_settled": true, "thickest_mixed_layer_angstrom": 2.6, "contact_atoms": 37, "contact_atoms_over_3.6_angstrom_from_the_semiconductors": 21, "structure_from_the_learned_potential": {"lattice_angstrom": [[-1.619, 8.415, 0.0], [-6.478, -5.61, 0.0], [-1.75, 3.039, 39.626]], "species": ["Se", "Se", "Se", "Se", "La", "O", "La", "La", "La", "O", "O", "O", "O", "Zn", "O", "O", "La", "O", "Zn", "Zn", "Zn", "Zn", "Zn", "Zn", "O", "O", "O", "O", "O", "O", "O", "Zn", "Zn", "Zn", "Zn", "Zn", "Zn", "Zn", "O", "O", "O", "O", "O", "O", "O", "Zn", "Zn", "Zn", "Zn", "Zn", "Zn", "Zn", "O", "O", "O", "O", "O", "O", "O", "Zn", "Zn", "Zn", "Zn", "Zn", "Zn", "Zn", "O", "O", "O", "O", "O", "O", "O", "Zn", "Zn", "Zn", "Zn", "Zn", "Zn", "Zn", "O", "O", "O", "O", "O", "O", "O", "Zn", "Zn", "Zn", "Zn", "Zn", "Zn", "Zn", "O", "O", "O", "O", "O", "O", "O", "Zn", "Zn", "Zn", "Zn", "Zn", "Zn", "Zn", "Zn", "Zn", "Zn", "O", "O", "O", "O", "Zn", "O", "O", "Zn", "O", "Zn", "Zn", "O", "La", "O", "O", "O", "La", "O", "La", "La", "Se", "Se", "Se", "Se", "La", "La", "La", "La", "Se", "Se", "Se", "Se", "La", "La", "La", "La", "Se", "Se", "Se", "Se", "La", "La", "La", "La"], "cartesian_positions_angstrom": [[-5.669, 4.074, -16.101], [-1.624, 2.658, -15.943], [-4.898, -0.102, -15.841], [-2.423, 6.922, -15.804], [-3.348, -2.198, -13.963], [-3.451, 4.597, -13.357], [-4.246, 2.453, -13.235], [-1.118, 4.416, -13.237], [-0.74, 0.486, -12.971], [-6.392, 3.313, -13.004], [-1.833, 2.401, -12.679], [-5.338, -2.08, -12.74], [-2.881, -0.418, -12.645], [-4.675, -3.755, -11.672], [-7.034, -0.225, -11.065], [-4.767, 1.566, -11.025], [-4.666, -0.774, -10.819], [-0.206, -0.121, -10.696], [-6.646, 1.655, -10.31], [-4.498, 5.004, -10.063], [-3.47, 2.628, -10.028], [-3.163, 7.072, -9.988], [-1.978, 4.543, -10.02], [-6.174, -3.952, -9.874], [-6.494, 1.845, -8.315], [-4.831, -0.923, -8.346], [-3.269, 1.871, -8.214], [-4.854, 4.679, -8.104], [-1.612, -0.932, -8.055], [-1.6, 4.679, -8.09], [-6.487, -3.76, -8.031], [-4.837, -2.732, -7.521], [-6.42, -0.015, -7.564], [-3.262, 0.012, -7.54], [-4.924, 2.788, -7.528], [-8.059, 2.742, -7.463], [-1.66, 2.786, -7.486], [-3.232, 5.595, -7.411], [-4.858, -2.788, -5.559], [-6.46, -0.0, -5.591], [-3.249, 0.011, -5.573], [-4.874, 2.797, -5.569], [0.013, -0.007, -5.518], [-1.628, 2.801, -5.53], [-3.238, 5.609, -5.474], [-6.472, -3.736, -4.905], [-1.594, 4.675, -4.899], [-4.854, -0.928, -4.896], [-6.473, 1.848, -4.888], [-1.634, -0.918, -4.896], [-3.253, 1.873, -4.898], [-4.876, 4.664, -4.899], [-6.478, -3.74, -2.929], [-1.619, 4.675, -2.929], [-4.858, -0.935, -2.929], [-6.478, 1.87, -2.929], [-1.619, -0.935, -2.929], [-3.239, 1.87, -2.929], [-4.858, 4.675, -2.929], [-4.858, -2.805, -2.296], [-6.478, 0.0, -2.296], [-3.239, 0.0, -2.296], [-4.858, 2.805, -2.296], [0.0, 0.0, -2.296], [-1.619, 2.805, -2.296], [-3.239, 5.61, -2.296], [-4.858, -2.805, -0.316], [-6.478, 0.0, -0.316], [-3.239, 0.0, -0.316], [-4.858, 2.805, -0.316], [0.0, 0.0, -0.316], [-1.619, 2.805, -0.316], [-3.239, 5.61, -0.316], [-6.478, -3.74, 0.316], [-1.619, 4.675, 0.316], [-4.858, -0.935, 0.316], [-6.478, 1.87, 0.316], [-1.619, -0.935, 0.316], [-3.239, 1.87, 0.316], [-4.858, 4.675, 0.316], [-6.478, -3.74, 2.296], [-1.619, 4.675, 2.296], [-4.858, -0.935, 2.296], [-6.478, 1.87, 2.296], [-1.619, -0.935, 2.296], [-3.239, 1.87, 2.296], [-4.858, 4.675, 2.296], [-4.858, -2.805, 2.929], [-6.478, 0.0, 2.929], [-3.239, 0.0, 2.929], [-4.858, 2.805, 2.929], [0.0, 0.0, 2.929], [-1.619, 2.805, 2.929], [-3.239, 5.61, 2.929], [-4.892, -2.836, 4.973], [-6.461, -0.01, 4.949], [-3.238, -0.028, 4.893], [-4.894, 2.828, 4.878], [0.014, 0.054, 4.936], [-1.624, 2.817, 4.921], [-3.225, 5.59, 4.939], [-6.536, -3.72, 5.65], [-1.601, 4.662, 5.571], [-4.856, -0.973, 5.518], [-6.498, 1.87, 5.52], [-1.573, -0.943, 5.433], [-3.262, 1.935, 5.549], [-4.863, 4.675, 5.526], [-4.56, 2.474, 7.643], [-3.18, 0.38, 7.346], [-4.768, -2.961, 8.134], [-1.638, -0.809, 7.456], [-1.549, 4.761, 7.581], [-6.463, 1.888, 7.531], [-4.751, 4.502, 7.559], [-3.23, 5.728, 8.03], [-4.628, -1.022, 7.61], [-3.354, 2.119, 9.252], [-6.287, -0.011, 8.1], [-6.585, -3.63, 7.732], [-1.605, 8.429, 8.205], [-1.714, 2.989, 8.442], [-3.426, 5.932, 9.988], [-3.956, 3.819, 10.68], [-5.707, 0.149, 9.994], [-1.784, 8.4, 10.149], [-1.586, 3.796, 10.472], [-3.7, -0.802, 10.337], [-4.573, -2.906, 10.161], [-0.128, 2.062, 11.065], [-1.223, 6.245, 10.952], [-2.604, 1.512, 13.042], [-6.578, 2.941, 13.087], [-5.786, -1.258, 13.14], [-3.406, 5.746, 13.214], [-4.202, -3.154, 14.897], [-0.947, -0.316, 14.875], [-4.987, 1.067, 14.851], [-1.759, 3.84, 14.885], [-3.377, -0.806, 16.626], [-0.139, 1.996, 16.648], [-4.185, 3.392, 16.632], [-0.945, 6.199, 16.614], [-6.614, 2.925, 18.409], [-3.375, 5.73, 18.408], [-5.808, -1.28, 18.417], [-2.566, 1.525, 18.412], [-4.184, -3.157, 20.23], [-0.94, -0.343, 20.19], [-4.992, 1.059, 20.217], [-1.766, 3.856, 20.229], [-0.962, 6.216, 21.974], [-4.194, 3.382, 22.019], [-0.152, 1.964, 22.002], [-3.338, -0.804, 21.971]]}, "structure_relaxed_in_r2scan": {"lattice_angstrom": [[-1.619, 8.415, 0.0], [-6.478, -5.61, 0.0], [-1.719, 3.036, 39.628]], "species": ["Se", "Se", "Se", "Se", "La", "O", "La", "La", "La", "O", "O", "O", "O", "Zn", "O", "O", "La", "O", "Zn", "Zn", "Zn", "Zn", "Zn", "Zn", "O", "O", "O", "O", "O", "O", "O", "Zn", "Zn", "Zn", "Zn", "Zn", "Zn", "Zn", "O", "O", "O", "O", "O", "O", "O", "Zn", "Zn", "Zn", "Zn", "Zn", "Zn", "Zn", "O", "O", "O", "O", "O", "O", "O", "Zn", "Zn", "Zn", "Zn", "Zn", "Zn", "Zn", "O", "O", "O", "O", "O", "O", "O", "Zn", "Zn", "Zn", "Zn", "Zn", "Zn", "Zn", "O", "O", "O", "O", "O", "O", "O", "Zn", "Zn", "Zn", "Zn", "Zn", "Zn", "Zn", "O", "O", "O", "O", "O", "O", "O", "Zn", "Zn", "Zn", "Zn", "Zn", "Zn", "Zn", "Zn", "Zn", "Zn", "O", "O", "O", "O", "Zn", "O", "O", "Zn", "O", "Zn", "Zn", "O", "La", "O", "O", "O", "La", "O", "La", "La", "Se", "Se", "Se", "Se", "La", "La", "La", "La", "Se", "Se", "Se", "Se", "La", "La", "La", "La", "Se", "Se", "Se", "Se", "La", "La", "La", "La"], "cartesian_positions_angstrom": [[-5.712, 4.067, -16.14], [-1.641, 2.681, -16.029], [-4.942, -0.101, -15.857], [-2.475, 6.933, -15.808], [-3.446, -2.244, -13.893], [-3.499, 4.566, -13.424], [-4.313, 2.45, -13.261], [-1.17, 4.379, -13.178], [-0.767, 0.454, -12.914], [-6.442, 3.389, -12.967], [-1.946, 2.336, -12.855], [-5.418, -2.032, -12.711], [-2.917, -0.49, -12.583], [-4.748, -3.772, -11.515], [-7.036, -0.118, -11.083], [-4.746, 1.612, -11.01], [-4.701, -0.758, -10.804], [-0.223, -0.104, -10.645], [-6.624, 1.756, -10.308], [-4.436, 4.993, -10.089], [-3.356, 2.589, -10.054], [-3.083, 6.998, -9.962], [-1.853, 4.48, -9.996], [-6.619, -3.716, -9.938], [-6.465, 1.833, -8.292], [-4.815, -0.934, -8.316], [-3.256, 1.866, -8.188], [-4.827, 4.672, -8.083], [-1.587, -0.934, -8.014], [-1.573, 4.678, -8.033], [-6.483, -3.766, -8.001], [-4.832, -2.77, -7.563], [-6.395, -0.012, -7.558], [-3.239, -0.002, -7.55], [-4.902, 2.792, -7.545], [-8.03, 2.757, -7.489], [-1.649, 2.787, -7.464], [-3.221, 5.595, -7.419], [-4.847, -2.792, -5.561], [-6.446, -0.002, -5.569], [-3.241, 0.007, -5.56], [-4.865, 2.796, -5.562], [0.029, -0.013, -5.507], [-1.623, 2.798, -5.495], [-3.23, 5.605, -5.46], [-6.457, -3.741, -4.924], [-1.585, 4.678, -4.911], [-4.841, -0.939, -4.909], [-6.461, 1.85, -4.9], [-1.618, -0.917, -4.917], [-3.251, 1.867, -4.909], [-4.869, 4.664, -4.916], [-6.478, -3.74, -2.929], [-1.619, 4.675, -2.929], [-4.858, -0.935, -2.929], [-6.478, 1.87, -2.929], [-1.619, -0.935, -2.929], [-3.239, 1.87, -2.929], [-4.858, 4.675, -2.929], [-4.858, -2.805, -2.296], [-6.478, 0.0, -2.296], [-3.239, 0.0, -2.296], [-4.858, 2.805, -2.296], [0.0, 0.0, -2.296], [-1.619, 2.805, -2.296], [-3.239, 5.61, -2.296], [-4.858, -2.805, -0.316], [-6.478, 0.0, -0.316], [-3.239, 0.0, -0.316], [-4.858, 2.805, -0.316], [0.0, 0.0, -0.316], [-1.619, 2.805, -0.316], [-3.239, 5.61, -0.316], [-6.478, -3.74, 0.316], [-1.619, 4.675, 0.316], [-4.858, -0.935, 0.316], [-6.478, 1.87, 0.316], [-1.619, -0.935, 0.316], [-3.239, 1.87, 0.316], [-4.858, 4.675, 0.316], [-6.478, -3.74, 2.296], [-1.619, 4.675, 2.296], [-4.858, -0.935, 2.296], [-6.478, 1.87, 2.296], [-1.619, -0.935, 2.296], [-3.239, 1.87, 2.296], [-4.858, 4.675, 2.296], [-4.858, -2.805, 2.929], [-6.478, 0.0, 2.929], [-3.239, 0.0, 2.929], [-4.858, 2.805, 2.929], [0.0, 0.0, 2.929], [-1.619, 2.805, 2.929], [-3.239, 5.61, 2.929], [-4.894, -2.826, 4.96], [-6.464, -0.002, 4.939], [-3.237, -0.02, 4.873], [-4.886, 2.834, 4.878], [0.009, 0.066, 4.934], [-1.635, 2.827, 4.924], [-3.222, 5.616, 4.938], [-6.534, -3.701, 5.657], [-1.604, 4.679, 5.587], [-4.843, -0.953, 5.528], [-6.5, 1.88, 5.516], [-1.59, -0.914, 5.469], [-3.256, 1.898, 5.56], [-4.86, 4.694, 5.515], [-4.571, 2.556, 7.611], [-3.19, 0.45, 7.513], [-4.758, -2.9, 8.166], [-1.654, -0.764, 7.474], [-1.543, 4.82, 7.589], [-6.457, 1.92, 7.522], [-4.756, 4.549, 7.542], [-3.246, 5.773, 8.065], [-4.636, -0.989, 7.559], [-3.32, 2.054, 9.15], [-6.252, 0.022, 8.121], [-6.566, -3.603, 7.722], [-1.606, 8.454, 8.206], [-1.666, 3.048, 8.465], [-3.436, 5.879, 10.014], [-3.949, 3.738, 10.691], [-5.663, 0.123, 10.006], [-1.753, 8.34, 10.137], [-1.566, 3.731, 10.42], [-3.728, -0.912, 10.628], [-4.58, -2.973, 10.168], [-0.138, 1.974, 11.102], [-1.202, 6.195, 10.972], [-2.657, 1.459, 12.957], [-6.555, 2.912, 13.055], [-5.787, -1.282, 13.107], [-3.426, 5.711, 13.18], [-4.217, -3.174, 14.927], [-0.957, -0.33, 14.886], [-4.993, 1.05, 14.887], [-1.772, 3.809, 14.887], [-3.383, -0.829, 16.612], [-0.156, 1.974, 16.621], [-4.194, 3.374, 16.617], [-0.968, 6.172, 16.592], [-6.631, 2.919, 18.365], [-3.385, 5.721, 18.379], [-5.818, -1.296, 18.373], [-2.565, 1.513, 18.374], [-4.193, -3.148, 20.215], [-0.946, -0.341, 20.178], [-4.99, 1.071, 20.199], [-1.772, 3.858, 20.208], [-0.965, 6.214, 21.942], [-4.198, 3.392, 22.016], [-0.173, 1.961, 21.986], [-3.342, -0.798, 21.978]]}}], "notes_on_the_results": {"notes": ["in cell 1 the two interfaces together hold much more O than the semiconductor's formula gives, as the search could add and remove atoms; a real contact with less O to draw on could have another barrier", "at electron barriers under 0.37 eV the Fermi level is inside r²SCAN's own conduction band, whose electrons may hold the barrier up", "in its cell the two crystals have mixed, so the interface isn't abrupt: the barrier there is that of the mixed layer found, and not of the contact's own crystal and face, and the interface energy includes the heat of that reaction, as far as this thin cell and short search let it go", "the search could add or remove atoms at the chemical potentials given, as if from a reservoir, and the interface energy includes what that gained; had the two crystals been their only source, with pure elements left over, the same cells would give 0.62 J/m², or less if those elements reacted in turn"]}, "run_times": ["structure search with the learned potential PET-MAD (155 atoms): 774 s on 16 vCPUs (AMD EPYC).", "r²SCAN relaxation in our DFT code (155 atoms): 164 s on 16 vCPUs (AMD EPYC).", "r²SCAN single point in our DFT code (155 atoms): 1,458 s on 16 vCPUs (Intel Xeon)."]}